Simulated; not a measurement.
{"material": "amorphous Ni₆₄Si₃₆", "nominal_atomic_percent": {"Ni": 64.0, "Si": 36.0}, "how_its_cells_were_made": "The learned potential PET-MAD-S 1.6 cooled 6 melts of about 100 atoms (starting temperature 1600 to 1800 K) at 18 to 56 K/ps, with its pressure corrected to DFT's, to 45% of their starting temperature, and then to 300 K in a few ps. VASP, in r²SCAN at one k-point, without spin, then relaxed each glass's atoms and volume at 0 K. So fast a quench leaves more disorder than a real glass has, and the composition may really crystallise or unmix.", "cell": "Number 3 of 6. One cell's values scatter about the glass's.", "atoms_in_the_cell": {"Ni": 64, "Si": 36}, "structure": {"method": "A learned potential's quench, relaxed in r²SCAN by VASP.", "cubic_cell_side_angstrom": 10.357, "positions_angstrom": {"Ni": [[8.28, 5.38, 2.27], [1.6, 8.13, 5.09], [4.43, 5.47, 3.1], [10.03, 3.61, 2.06], [7.19, 8.08, 9.41], [7.44, 5.57, 8.61], [5.4, 4.14, 9.21], [0.12, 8.46, 0.57], [9.49, 2.56, 9.93], [1.94, 10.07, 0.87], [6.45, 6.07, 0.8], [6.78, 8.31, 1.78], [0.2, 6.12, 1.22], [10.17, 0.4, 1.99], [7.14, 1.41, 9.78], [2.07, 6.42, 2.78], [0.48, 1.25, 5.47], [9.62, 6.59, 9.17], [8.39, 9.79, 0.51], [1.78, 4.2, 3.81], [10.03, 3.64, 4.98], [10.19, 9.61, 4.23], [6.14, 4.65, 4.74], [7.29, 3.61, 0.55], [0.89, 4.51, 9.82], [4.39, 0.64, 3.6], [7.82, 4.03, 6.51], [9.22, 7.68, 2.91], [7.0, 1.57, 7.24], [6.55, 0.47, 2.04], [2.71, 2.06, 4.7], [2.23, 1.12, 7.21], [4.7, 9.26, 5.47], [3.73, 4.12, 5.38], [5.05, 6.92, 5.02], [10.09, 3.57, 7.51], [4.45, 5.61, 7.18], [8.73, 10.07, 6.25], [10.03, 1.04, 7.93], [5.56, 7.87, 7.43], [3.37, 7.34, 8.74], [4.02, 9.84, 7.77], [4.45, 9.58, 1.57], [9.74, 8.93, 8.56], [2.0, 0.16, 3.27], [7.35, 8.29, 4.82], [3.19, 3.42, 0.01], [8.91, 1.68, 3.69], [1.28, 2.14, 0.87], [3.4, 8.38, 3.5], [8.13, 7.72, 7.16], [3.87, 5.74, 0.52], [8.43, 5.92, 4.84], [4.68, 1.31, 6.31], [0.72, 5.75, 5.52], [3.08, 1.15, 9.51], [1.03, 7.39, 7.37], [5.12, 1.98, 0.62], [6.76, 0.66, 4.69], [6.51, 2.76, 2.75], [3.48, 3.21, 7.75], [3.77, 3.12, 2.69], [2.63, 7.82, 0.91], [1.7, 9.36, 8.83]], "Si": [[3.27, 1.27, 1.63], [5.57, 3.5, 6.8], [7.97, 10.14, 8.5], [1.36, 6.97, 9.63], [9.41, 5.74, 7.09], [1.11, 8.53, 2.61], [6.68, 6.14, 6.43], [5.42, 6.52, 9.23], [2.97, 5.09, 8.84], [8.24, 9.82, 3.13], [9.68, 7.79, 5.48], [1.68, 3.33, 6.24], [2.92, 6.14, 4.82], [7.73, 3.29, 8.63], [8.51, 7.29, 0.71], [5.08, 1.68, 8.64], [0.84, 2.08, 3.31], [4.65, 7.32, 1.87], [0.11, 0.29, 10.05], [0.7, 9.66, 6.75], [9.04, 4.82, 0.08], [1.95, 4.46, 1.56], [8.06, 3.78, 3.94], [1.31, 2.5, 8.85], [2.76, 10.27, 5.36], [6.09, 9.83, 0.04], [6.46, 9.78, 6.62], [8.36, 1.74, 1.43], [5.25, 4.14, 1.31], [5.69, 9.15, 3.52], [3.71, 9.3, 9.88], [10.27, 5.55, 3.42], [6.63, 6.52, 3.33], [8.78, 2.0, 5.96], [3.34, 7.82, 6.58], [5.14, 2.54, 4.47]]}}, "density": {"method": "The volume that VASP's r²SCAN gave after the learned potential's quench.", "known_error": "Against 31 measured amorphous metals it was 3% high on average, and its root-mean-square error in a change was 9%.", "g_per_cm3": 7.13}, "resistivity": {"method": "Calculated by the Kubo–Greenwood formula, in r²SCAN without spin, by our plane-wave PAW DFT code, at 500 eV on a shifted 3×3×3 mesh. The formula's delta function is broadened to a half-width of 0.1 eV at 1/e of its height. The conductivity is averaged over the axes. The structure is VASP's relaxed one, with no thermal motion, so the temperature enters only by the Fermi function. Spin–orbit coupling, localisation beyond the cell, and a real sample's impurities, voids and surfaces are left out.", "known_error": "It narrowly missed our bar on 93 measured amorphous metals with under 40% of Mn, Fe and Co. It was about 10% low on average, and the root-mean-square error of the logarithm was 26% (32% among films), against 53% for one constant. By a split made afterwards, the 71 that are based on transition metals give 21% against 28%, with 83% of clearly different pairs in the right order, where our bar is 85%. All ten that measure over 300 µΩ cm came out at 0.4 to 0.7 of that. Only one of the 93 held nitrogen, and none was a boride or phosphide of an early transition metal.", "cautions": ["Some of these results are doubtful; see the notes after them."], "at_300_k_microohm_cm": 153.0, "at_other_broadenings_microohm_cm": {"0.05 eV": 166.0, "0.2 eV": 159.0, "0.4 eV": 167.0}, "notes_on_the_results": {"cautions": ["In this cell, Bragg reflections are stronger than in most of our glasses, and such partial order can lower the resistivity.", "In this cell, the program found no broadening at which the conductivity is level at 300 K.", "Among the checked alloys that were calculated at 100 to 200 µΩ cm, one constant did as well as this method (22%), so a small difference from another such alloy may not be real."]}}, "density_of_states": {"method": "Our sums over the same levels, in r²SCAN without spin, by our plane-wave PAW DFT code, each broadened by exp(−x²/s²) with s = 0.15 eV, and counting both spins.", "known_error": "It wasn't checked against measurements. A measured Sommerfeld coefficient is larger than the bare one, by the electrons' coupling to vibrations and spins.", "at_the_fermi_level_per_ev_and_atom": 0.4}, "run_times": ["r²SCAN ground state and Kubo–Greenwood sums in our DFT code (100 atoms): 166 s on 16 vCPUs (AMD EPYC)."]}